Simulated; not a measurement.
{"formula": "TlIn2PuI6", "space_group": "R3", "property": "Bader charges", "method": {"name": "r²SCAN+U (U = 1 eV on Pu), with Bader's analysis of the density", "program": "our DFT code", "known_error": "In our tests on over 100 crystals, our DFT code's and VASP's mean charges of an element differed by 0.01 e in the median, and by about 0.3 e at most, in perchlorates, where our DFT code's match a calculation with all the electrons."}, "notes": ["A Bader charge is not an oxidation state: in a salt it's usually smaller, and in an alloy it also counts how the atoms share the space.", "Our own script averages the atoms' charges, and gives any maximum of the density on a bond between two like atoms of a non-metal or metalloid to those atoms.", "The values leave out spin–orbit coupling.", "The remaining notes are on the crystal's structure and ground state.", "r²SCAN+U can choose the wrong magnetic order, or give one to a crystal that really has none."], "caution": "The crystal's structure or ground state is in some doubt; see the notes after the results.", "structure": {"cell": {"a": 8.63, "c": 22.21}, "sites": [["Tl", "3a", 0, 0, 0], ["In", "3a", 0, 0, 0.1954], ["In", "3a", 0, 0, 0.707], ["Pu", "3a", 0, 0, 0.5092], ["I", "9b", 0.0025, 0.7175, 0.5976], ["I", "9b", 0.0564, 0.3448, 0.0999]], "relaxed_in": "r²SCAN+U (U = 1 eV on Pu)", "starting_structure": "a calculated one from the Alexandria database"}, "values": {"mean_charges_e": {"Tl": 0.64, "In": 0.67, "Pu": 1.79, "I": -0.63}, "mean_basin_volumes_Å3": {"Tl": 34.5, "In": 34.2, "Pu": 23.3, "I": 53.8}}, "ground_state": {"method": "r²SCAN+U", "program": "our DFT code", "energy_above_hull_meV_per_atom": 28, "magnetic_order": "ferromagnetic", "kind_of_order_is_decided_in_this_method": false}, "notes_on_the_results": {"notes": ["The basins leave out 6% of the cell, where the density is under 0.001 electrons per bohr³.", "The remaining notes are on the crystal's structure and ground state.", "The ground state's moments on plutonium are the spins alone, without the orbital moments that spin–orbit coupling brings. The real moments on plutonium, and their order, may be quite different, or they may vanish.", "The magnetic order is undecided, since the lowest states are too close to rank with confidence. The spins lie 8.6 Å or more apart and hardly couple, so they would be paramagnetic at all but the lowest temperatures.", "An order of the f orbitals shifts atoms by up to 0.03 Å, which is averaged out in the structure that is given."]}, "run_times": {"this_property": ["Our DFT code, r²SCAN+U single point with Bader charges (10 atoms, 120 k-points, spin-polarised): 3.4 min on 16 vCPUs (Intel Xeon)."]}}